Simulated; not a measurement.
{"formula": "Sc4Pt3Au", "space_group": "R-3m", "property": "plasma frequency and Fermi velocity", "method": {"name": "r²SCAN", "program": "The DFT code and BoltzTraP2 26.3.1", "known_error": "In our tests on 28 metals, its plasma frequencies missed the measured ones by 13% in the median and were mostly too high, most of all in the magnets Fe and FeSn, at 1.7 and 2.6 times the measured."}, "notes": ["BoltzTraP2 interpolated the bands from 1030 irreducible k-points. The sums over the Fermi surface are at 300 K, without spin–orbit coupling. The plasma frequency is Drude's, unscreened. All electrons are taken to have one mean free path λ, which isn't calculated. Correlations that make electrons heavier are left out."], "values": {"plasma_frequency_eV": 5.41, "rms_fermi_velocity_1e5_m_per_s": 6.37, "resistivity_times_mean_free_path_1e-16_ohm_m2": 11.4, "lowest_plasma_frequency_eV": 5.35, "highest_plasma_frequency_eV": 5.45, "resistivity_times_mean_free_path_along_best_axis_1e-16_ohm_m2": 11.3, "resistivity_times_mean_free_path_along_worst_axis_1e-16_ohm_m2": 11.7}, "structure": {"cell": {"a": 4.676, "c": 22.968}, "sites": [["Sc", "6c", 0, 0, 0.1231], ["Sc", "6c", 0, 0, 0.3735], ["Pt", "3a", 0, 0, 0], ["Pt", "6c", 0, 0, 0.2513], ["Au", "3b", 0, 0, 0.5]], "relaxed_in": "r²SCAN", "starting_structure": "a calculated one from the Alexandria database"}, "ground_state": {"method": "r²SCAN", "program": "dft", "energy_above_hull_meV_per_atom": 13, "magnetic_order": "none"}, "notes_on_the_results": {"notes": ["The plasma frequency is 5.45 eV in the ab plane and 5.35 along c, with a root mean square of 5.41. On their own k-mesh, these sums have 0.50 states per eV and atom at the Fermi level.", "The resistivity times λ is 11.3 × 10⁻¹⁶ Ω m² in the ab plane and 11.7 along c, with a harmonic mean of 11.4."]}, "run_times": {"this_property": ["r²SCAN single point with band energies, 2 runs (8 atoms, 338 k-points): 13 s (bands at 58 k-points) and 19 s (bands at 144 k-points) on 4 vCPUs (AMD EPYC).", "r²SCAN single point with band energies, 5 runs (8 atoms, 338 k-points): from 12 s (bands at 320 k-points) to 21 s (bands at 1,030 k-points) on 16 vCPUs (AMD EPYC), summing to 74 s.", "BoltzTraP2, band interpolation and Boltzmann transport, 4 runs (8 atoms, 6 bands): from 9 s (58 irreducible k-points) to 13 s (1,030 irreducible k-points) on 4 vCPUs (Intel Xeon), summing to 43 s.", "Together these used 25 vCPU-minutes."]}}